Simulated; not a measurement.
{"formula": "HfPdCuZn", "space_group": "F-43m", "property": "Bader charges", "method": {"name": "r²SCAN, with Bader's analysis of the density", "program": "our DFT code", "known_error": "In our tests on over 100 crystals, our DFT code's and VASP's mean charges of an element differed by 0.01 e in the median, and by about 0.3 e at most, in perchlorates, where our DFT code's match a calculation with all the electrons."}, "notes": ["A Bader charge is not an oxidation state: in a salt it's usually smaller, and in an alloy it also counts how the atoms share the space.", "Our own script averages the atoms' charges, and gives any maximum of the density on a bond between two like atoms of a non-metal or metalloid to those atoms.", "Electrons between the atoms, as in an electride, count as an atom's unless the density has a maximum there.", "The values leave out spin–orbit coupling."], "structure": {"cell": {"a": 6.258}, "sites": [["Hf", "4a", 0, 0, 0], ["Pd", "4c", 0.25, 0.25, 0.25], ["Cu", "4d", 0.75, 0.75, 0.75], ["Zn", "4b", 0.5, 0.5, 0.5]], "relaxed_in": "r²SCAN", "starting_structure": "a calculated one from the Open Quantum Materials Database"}, "values": {"mean_charges_e": {"Hf": 1.69, "Pd": -1.19, "Cu": -0.57, "Zn": 0.07}, "mean_basin_volumes_Å3": {"Hf": 13.2, "Pd": 19.6, "Cu": 15.0, "Zn": 13.5}}, "ground_state": {"method": "r²SCAN", "program": "our DFT code", "energy_above_hull_meV_per_atom": 56, "magnetic_order": "none"}, "run_times": {"this_property": ["Our DFT code, r²SCAN single point with Bader charges (4 atoms, 15×15×15 k-mesh): 30 s on 4 vCPUs (Intel Xeon)."]}}